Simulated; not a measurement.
{"formula": "Sn", "space_group": "I4_1/amd", "property": "thermal expansion", "method": {"name": "the quasi-harmonic approximation to first order (Grüneisen's relation), by finite displacements in r²SCAN", "program": "The DFT code for the forces and stresses, with our own scripts for the phonons and their sums", "known_error": "In our test of r²SCAN on 24 metals, mostly elements, the mean coefficient near 300 K was typically 10% from the measured one, and nine in ten were within 27%, while along an axis r²SCAN and PBEsol differed by up to 7 × 10⁻⁶/K in seven metals, and by 17 in a layered one."}, "notes": ["The phonons are frozen waves at 3 special wavevectors, in supercells of up to 8 atoms, with the crystal pulled and pushed by up to 0.8%.", "The modes and the stiffness are kept as at 0 K, so above 300 K a real crystal's coefficient usually rises further than these do.", "The full quasi-harmonic approximation, which lets the crystal soften as it swells, is no surer than the first order. Here it takes each frequency as a straight line in the strain, which raised its value by 1 to 8% in our test on seven cubic crystals.", "In our test, a finer set of wavevectors typically moved the Grüneisen parameter of a group of modes by under 0.1, but by up to 0.4, and its mean frequency by up to 6%.", "In a metal the axes are much less sure than their mean.", "Left out are defects, melting and other changes of phase, and any anharmonicity beyond the modes' shift with strain.", "The electrons are smeared by 0.25 eV, which weakens any anomaly that comes from the Fermi surface.", "A mean coefficient is over the directions, and at one temperature unless a range is named. The bulk moduli are Reuss's bound. Those at 0 and 300 K are the static lattice's at those temperatures' volumes, so they have only the softening that comes from swelling. The modes are grouped by frequency, and their Grüneisen parameters are weighted by heat capacity. Those, the thermal pressures and any compliances are at the volume of 0 K with zero-point motion, and the mean coefficient is the thermal pressure over three times the modulus there.", "The values leave out spin–orbit coupling.", "The remaining notes are on the crystal's structure and ground state.", "A real form can lie above another if it is made at high pressure or temperature. DFT can also misrank two forms, as r²SCAN puts rutile above anatase, and hcp Co above bcc.", "r²SCAN puts grey tin, the reference for Sn, about 0.1 eV per atom too far below white tin, the metal (against the real difference in Mehl et al., arXiv:2010.07168). So a metal's formation energy can be about 0.1 eV too high for each Sn atom, as our fit to measured intermetallics also finds, with a wide scatter. That changes its energy above the hull only where elemental Sn is a competing phase."], "caution": "The crystal's structure or ground state is in some doubt; see the notes after the results.", "structure": {"origin_choice": 2, "cell": {"a": 5.881, "c": 3.19}, "sites": [["Sn", "4a", 0, 0.75, 0.125]], "relaxed_in": "r²SCAN", "starting_structure": "a measured one from the Crystallography Open Database"}, "values": {"mean_linear_expansion_at_300_K_1e-6_per_K": 21, "expansion_by_axis_at_300_K_1e-6_per_K": {"a": 11.5, "b": 11.5, "c": 41}, "thermal_pressure_by_axis_at_300_K_MPa_per_K": {"a": 2.9, "b": 2.9, "c": 4.3}, "compliances_at_0_K_per_TPa": {"S11 + S12": 10.3, "S13": -4.2, "S33": 15.1}, "mean_linear_expansion_by_temperature_1e-6_per_K": {"100 K": 18.8, "200 K": 21, "300 K": 21, "400 K": 22, "500 K": null, "700 K": null, "1000 K": null, "1300 K": null}, "mean_linear_expansion_from_300_to_1000_K_1e-6_per_K": null, "fully_quasi_harmonic_expansion_at_300_K_1e-6_per_K": 27, "electrons_part_of_expansion_1e-6_per_K": 0.1, "mean_gruneisen_parameter_at_300_K": 2.27, "mean_frequency_by_third_of_the_modes_cm-1": {"lowest": 51, "middle": 92, "highest": 112}, "gruneisen_parameter_by_third_of_the_modes": {"lowest": 2.0, "middle": 2.5, "highest": 2.4}, "part_of_mean_expansion_by_third_of_the_modes_1e-6_per_K": {"lowest": 6.4, "middle": 7.6, "highest": 7.2}, "thermal_pressure_at_300_K_MPa_per_K": 3.4, "zero_point_swelling_percent_of_volume": 0.4, "volume_at_300_K_Å3_per_atom": 28.13, "density_at_300_K_g_per_cm3": 7.01, "static_bulk_modulus_GPa": 54, "bulk_modulus_at_0_K_GPa": 53, "bulk_modulus_at_300_K_GPa": 50, "heat_capacity_at_constant_pressure_at_300_K_J_per_K_mol_atoms": 26.0, "specific_heat_at_300_K_J_per_g_K": 0.219, "electrons_part_of_heat_capacity_J_per_K_mol_atoms": 0.3}, "measured": ["The measured heat capacity is 27 J/(K·mol of atoms), at 298.15 K (quoted by the CRC Handbook of Chemistry and Physics, 2000).", "The measured linear thermal expansion is 20.5 × 10⁻⁶/K, at 293 K, from the expansions along both axes, on single crystals (assessed by Corruccini and Gniewek, NBS Monograph 29, 1961).", "The measured Grüneisen parameter is 2.25, at about 298 K, from expansion, compressibility and heat capacity (assessed by Hofmeister, Materials, 2021).", "Measured: Grüneisen parameter 2.11 (293 K).", "Measured: Grüneisen parameter 2.2 (tetragonal, 293 K).", "Measured: Grüneisen parameter 2.03 (at normal volume (V/V0 = 1)).", "Measured: bulk modulus 52 GPa (commercial purity).", "Measured: bulk modulus 56.6 GPa (β-Sn (white), 295 K).", "Measured: bulk modulus 55.081 GPa (β, isothermal).", "Measured: density 7.3 g/cm³ (white tin (β, body-centred tetragonal)).", "Measured: density 7.28 g/cm³ (white (β), 298 K).", "Measured: density 7.31 g/cm³ (white, tetragonal, 298 K).", "Measured: heat capacity 26.8 J/(mol K) (white tin, 293 K).", "Measured: heat capacity 26.8 J/(K·mol of atoms) (body-centred tetragonal).", "Measured: heat capacity 26.99 J/(mol K) (β (white), 298.15 K).", "Measured: linear thermal expansion coefficient 23 10⁻⁶/K (solder).", "Measured: linear thermal expansion coefficient 15.4 10⁻⁶/K (in the basal plane, 293 K).", "Measured: linear thermal expansion coefficient 28.99 10⁻⁶/K (β, single crystal, along c, 273 to 293 K).", "Measured: linear thermal expansion coefficient 22 10⁻⁶/K (tetragonal).", "Measured: linear thermal expansion coefficient 15.8 10⁻⁶/K (β, in the basal plane).", "Measured: linear thermal expansion coefficient 30.5 10⁻⁶/K (β, single crystal, along c, 293 K).", "Measured: linear thermal expansion coefficient 16.5 10⁻⁶/K (white, in the basal plane, 293 K).", "Measured: volume 27.06 Å³/atom (298 K, diffraction).", "Measured: volume 27.05 Å³/atom (diffraction)."], "ground_state": {"method": "r²SCAN", "program": "dft", "energy_above_hull_meV_per_atom": 126, "magnetic_order": "none"}, "notes_on_the_results": {"notes": ["The wavevectors were chosen by the learned potentials PET-OMAD and PET-MAD, which give 20.1 and 20.2 × 10⁻⁶/K for the mean coefficient, on structures that the potentials relaxed and DFT didn't. In our tests such a set typically missed a denser one's mean coefficient by 1%, and one time in ten by 4%, and an axis by three times as much.", "By 500 K its length along an axis has changed by over 1.7%, beyond which this first-order theory isn't trusted. At face value, and if the crystal stays solid, its mean coefficients in 10⁻⁶/K are 21.6 at 500 K, 21.7 at 700 K, 21.9 at 1000 K, 22.1 at 1300 K and an average of 21.7 from 300 to 1000 K, none of which is counted as a result.", "No mode at these wavevectors has a negative Grüneisen parameter.", "In DFT the crystal passes our test of stability at the wavevectors that give these numbers, near the volume that zero-point motion gives it. It is stable throughout the zone in the learned potentials PET-OMAD, PET-MAD and PET-OMat, on structures that the potentials relaxed and DFT didn't.", "A separate calculation of its harmonic spectrum, by frozen waves, found no imaginary mode at its own wavevectors.", "The remaining notes are on the crystal's structure and ground state.", "Another structure of this formula, a measured one (COD 9008568) in space group Fd-3m, lies 126 meV per atom below the crystal."]}, "run_times": {"this_property": ["The learned potential PET-OMAD, relaxation, and quasi-harmonic phonons in supercells (2-atom unit cell): 22 s on 4 vCPUs (AMD EPYC).", "The learned potential PET-MAD, relaxation, and quasi-harmonic phonons in supercells (2-atom unit cell): 26 s on 4 vCPUs (AMD EPYC).", "The learned potential PET-OMat, relaxation, and quasi-harmonic phonons in supercells (2-atom unit cell): 23 s on 4 vCPUs (AMD EPYC).", "r²SCAN single point, 34 runs: from 6 s (2 atoms, 4,320 k-points) to 25 s (8 atoms, 140 k-points) on 4 vCPUs (AMD EPYC), summing to 8.2 min.", "Together these used 37 vCPU-minutes."]}}